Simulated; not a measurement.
{"formula": "PuO2(SO4)", "space_group": "P2_1/c", "property": "magnetic ground state among collinear orders", "method": {"name": "r²SCAN", "program": "dft", "known_error": "On compounds of Ce, Yb and the actinides in our tests, it told rightly whether a magnet has a net moment or is an antiferromagnet in 29 of 41, and gave moments to 30 of 43 that have no magnetic order."}, "notes": ["The moments are spins alone, and a site's is that within a sphere whose radius is about 0.4 of its atom's shortest bond.", "A label such as O1 counts that element's sites, in the structure's order.", "The values with spin–orbit coupling rest on a further run, with no atom moved and the spins started along c. All the others leave it out. A small change in an actinide's spin doesn't show that the coupling matters little.", "A partly filled 5f shell has several states in r²SCAN, and a calculation can end in one that is up to 0.1 eV per atom above the lowest, with another gap and another ranking of the magnetic orders.", "The moments on plutonium are the spins alone, without the orbital moment, which opposes the spin and is usually as large or larger. The real moments on plutonium, and their order, may be quite different, or they may vanish.", "r²SCAN puts the filled 5f levels of plutonium too high and the empty ones too low, so the real gap may be much wider than r²SCAN's, as it was by 1.5 to 2 eV in our tests of three dioxides."], "caution": "Some of these results are doubtful; see the notes after them.", "values": {"magnetic_order": "ferromagnetic", "kind_of_order_is_decided_in_this_method": false, "net_moment_μB_per_formula_unit": 2.0, "magnetisation_T": 0.18, "site_moments_μB": {"Pu": 1.62, "O1": -0.1, "O3": -0.11}, "with_spin_orbit": {"sizes_of_spin_moments_μB": {"Pu": 1.49}, "net_spin_moment_μB_per_formula_unit": 1.86}, "without_it_on_the_same_k_points": {"sizes_of_spin_moments_μB": {"Pu": 1.62}, "net_spin_moment_μB_per_formula_unit": 2.0}, "list_of_orders": [{"order": "spins opposed in none of the Pu–Pu pairs at 4.39 Å, all at 5.73 Å and all at 5.82 Å", "energy_meV_per_magnetic_atom": -0.1}, {"order": "spins opposed in none of the Pu–Pu pairs at 4.39 Å, none at 5.73 Å and all at 5.82 Å", "energy_meV_per_magnetic_atom": -0.1}, {"order": "spins opposed in none of the Pu–Pu pairs at 4.39 Å, all at 5.73 Å and none at 5.82 Å", "energy_meV_per_magnetic_atom": -0.1}, {"order": "parallel spins", "energy_meV_per_magnetic_atom": 0}, {"order": "spins opposed in all of the Pu–Pu pairs at 4.39 Å, none at 5.73 Å and none at 5.82 Å", "energy_meV_per_magnetic_atom": 0.5}]}, "structure": {"cell": {"a": 6.71, "b": 7.005, "c": 11.586, "beta": 106.24}, "sites": [["Pu", "4e", 0.1854, 0.2104, 0.3293], ["S", "4e", 0.2753, 0.5508, 0.108], ["O", "4e", 0.0678, 0.4724, 0.7313], ["O", "4e", 0.1257, 0.7028, 0.1132], ["O", "4e", 0.3031, 0.1129, 0.9282], ["O", "4e", 0.22, 0.1286, 0.6588], ["O", "4e", 0.2679, -0.0195, 0.4807], ["O", "4e", 0.4858, 0.6089, 0.1767]], "relaxed_in": "r²SCAN", "starting_structure": "a guess, made by putting other elements into another crystal's structure, and relaxing or resizing it with learned potentials"}, "ground_state": {"method": "r²SCAN", "program": "dft", "energy_above_hull_meV_per_atom": 0}, "notes_on_the_results": {"notes": ["By their coarse meshes of k-points, the list's energies can be several meV off.", "The lowest orders that were compared lie within 1 meV per magnetic atom of each other, so in this method the crystal would order only below about 10 K, if at all, unless other pairs of spins couple more strongly.", "The crystal's relaxation moved far from the starting structure.", "The magnetic order is undecided, since the lowest states are too close to rank with confidence. One of them has opposed spins and no net moment, and the values are for another.", "This is the lowest state found from 14 collinear starts. The list's distances and energies, per Pu, are from rougher runs with fewer k-points, on the structure relaxed from parallel spins. With the full k-points, and relaxed only where that promised a gain, the best other state lies 0.1 meV per Pu higher. The gap depends on the order: in r²SCAN and on the same k-points, another state, with opposed spins and no net moment, has a gap that is 0.07 eV wider. The list leaves out further states, from +0.2 up."]}}